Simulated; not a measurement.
{"formula": "NbVCSe2", "space_group": "P3m1", "property": "orbital make-up of the electronic states", "method": {"name": "r²SCAN+rVV10, with Löwdin's projections of the states", "program": "our DFT code", "known_error": "In our tests on 61 crystals, our DFT code and VASP agreed within 0.05 eV on a centre and 1 point on a share nine times in ten, but another choice of orbitals often changes a share by 10 to 60% of itself, and typically moves a centre by 0.1 eV, or by 0.3 for an early metal's d and 0.7 for a metal's p."}, "notes": ["Our DFT code projects the states on free atoms' orbitals, made orthogonal by Löwdin's method, and our own script averages over energy, so counts and shares are approximate.", "A shell's centre is the mean energy of the middle 80% of its filled states, over all its element's atoms, and its marks are the means around their 10% and 90% points. Its count includes its share of the bonds, so a formally empty shell has one too.", "Energies are from the Fermi level, and states are counted down to −17 eV. A shell may have gaps between its marks, so its centre is a mean and needn't be a level. Weight in a distant band can pull a mark far out, and the centre too.", "Densities of states are of both spins, and are converged to about 5%, except beside narrow peaks and in dips. Those at the Fermi level are averaged over about 0.1 eV, so beside a steep edge they take in its tail.", "The rest of the states lies in shells that aren't named, such as most elements' outer s, or in no orbital, as between the atoms. Most metals' empty p shells aren't projected on, so their neighbours' counts and shares take in part of that weight.", "These states are calculated without spin–orbit coupling, which would split Se 4p."], "structure": {"cell": {"a": 3.226, "c": 8.951}, "sites": [["Nb", "1a", 0, 0, 0], ["V", "1b", "1/3", "2/3", 0.2473], ["C", "1c", "2/3", "1/3", 0.1349], ["Se", "1a", 0, 0, 0.4348], ["Se", "1b", "1/3", "2/3", 0.7963]], "relaxed_in": "r²SCAN+rVV10", "starting_structure": "a calculated one from the Open Quantum Materials Database"}, "values": {"filled_shells": {"Nb 4d": {"electrons_per_atom": 4.1, "centre_eV": null, "lower_mark_eV": null, "upper_mark_eV": -1.0}, "V 3d": {"electrons_per_atom": 3.8, "centre_eV": -2.87, "lower_mark_eV": -6.8, "upper_mark_eV": -0.6}, "C 2p": {"electrons_per_atom": 3.3, "centre_eV": -4.43, "lower_mark_eV": -6.0, "upper_mark_eV": -2.3}, "Se 4p": {"electrons_per_atom": 4.3, "centre_eV": -3.33, "lower_mark_eV": -5.6, "upper_mark_eV": -1.2}}, "states_at_the_fermi_level_per_eV_per_atom": 0.21, "mean_states_per_eV_per_atom_in_ranges_from_the_fermi_level": {"−1.5 to 0 eV": 0.39, "−0.3 to 0 eV": 0.17, "0 to 0.3 eV": 0.28, "0 to 1.5 eV": 0.55}, "shares_at_the_fermi_level_percent": {"V 3d": 41, "Nb 4d": 29, "Se 4p": 23, "C 2p": 5, "the rest": 2}, "states_at_the_fermi_level_per_eV_per_atom_of_its_element": {"Nb 4d": 0.3, "V 3d": 0.43, "C 2p": 0.048, "Se 4p": 0.12}}, "ground_state": {"method": "r²SCAN+rVV10", "program": "our DFT code", "energy_above_hull_meV_per_atom": 95, "magnetic_order": "none"}, "notes_on_the_results": {"notes": ["Part of Nb 4d lies far down, among the s bands, which pull its lower mark down to −9.5 eV, and can pull its centre too, which comes out at −3.83 eV, so neither is given as a value.", "Within 1.5 eV of the Fermi level the density of states, per eV and atom and averaged over about 0.1 eV, is highest (1.22) at +1.15 eV. It stays above half of that from +0.73 to +1.23 eV. Within 1.5 eV of the Fermi level it is lowest (0.14) at +1.35 eV."]}, "run_times": {"this_property": ["Our DFT code, r²SCAN+rVV10 single point with density of states (5 atoms, 676 k-points, 4,232-point k-mesh for the density of states): 22 s on 16 vCPUs (AMD EPYC)."]}}